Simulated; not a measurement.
{"formula": "SrIrAl", "space_group": "Pbcm", "property": "Mössbauer parameters", "of": {"nucleus": "193Ir"}, "method": {"name": "r²SCAN", "program": "dft", "known_error": "These runs use's own PAW data, which differ from the ground state's."}, "notes": ["Spin–orbit coupling is left out, which can move the gradients at and beside Ir. In our tests it moved some heavy elements' by next to nothing, and Bi's in Bi₂Se₃ by over half."], "structure": {"cell": {"a": 6.091, "b": 7.518, "c": 5.817}, "sites": [["Sr", "4d", 0.1329, 0.0947, 0.25], ["Ir", "4d", 0.3756, 0.4842, 0.25], ["Al", "4c", 0.5792, 0.25, 0]], "relaxed_in": "r²SCAN", "starting_structure": "a calculated one from the Alexandria database"}, "values": {"sites": {"Ir": {"isomer_shift_mm_per_s": 1.12, "quadrupole_splitting_mm_per_s": 2.63, "Vzz_1e21_V_per_m2": 16.9, "asymmetry": 0.21, "Vzz_axis": "at 63° to its shortest bond (to Al)"}}}, "ground_state": {"method": "r²SCAN", "program": "dft", "energy_above_hull_meV_per_atom": null, "magnetic_order": "none"}, "notes_on_the_results": {"notes": ["The parameters are for atoms at rest. Velocities are for the γ ray of 73 keV. The splitting has the sign of eQVzz, for the ground level's tabulated quadrupole moment Q of +751 mb (Stone, IAEA, INDC(NDS)-0833, 2021).", "By Löwdin's projections in the DFT code, Ir's d orbitals hold 8.30 electrons, and dxy + dx²−y² − (dxz + dyz)/2 − dz² is −0.15, with z along the axis of Vzz. These counts move charge from anions to cations, so they compare only between sites with like neighbours, and to about 0.03 electron. A positive imbalance makes Vzz more positive, but uneven p orbitals, which aren't counted, often outweigh it.", "The isomer shift is against Ir metal, from the density at the nucleus by a straight line that is fitted to the measured shifts of 7 sites. So few sites make the known error itself unsure, and five of them are complex ions, which we calculated in salts of our own choice.", "The remaining notes are on the crystal's structure and ground state.", "We don't give the energy above the hull, which is in doubt."]}, "run_times": {"this_property": ["r²SCAN single point with electric field gradients (12 atoms, 672 k-points): 92 s on 4 vCPUs (Intel Xeon).", "r²SCAN single point with electric field gradients on a coarser k-mesh as a check (12 atoms, 350 k-points): 43 s on 4 vCPUs (Intel Xeon).", "r²SCAN single point (12 atoms, 350 k-points): 19 s on 16 vCPUs (Intel Xeon).", "Together these used 14 vCPU-minutes."]}}